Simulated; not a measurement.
{"formula": "Sn3N4", "space_group": "Fd-3m", "property": "point defect", "of": {"defect": "Al on Sn's site", "site": ["Sn", "16d", 0.5, 0.5, 0.5]}, "method": {"name": "r²SCAN supercell at one k-point, searched from several starting structures in PBEsol, corrected for its size, and set against HSE06's band edges", "program": "VASP 6.6.1, with our DFT code for the band edges and the permittivity, and pydefect 0.10.1 for the correction", "known_error": "Twenty-four acceptors' levels were 0.26 eV from measured ones on average, and mostly too deep, and localised holes were up to 0.8 eV too deep; formation energies were 0.5 eV off for Schottky and Frenkel pairs, nearly all in halides, and a like calculation of neutral oxygen vacancies was 0.8 eV off."}, "caution": "Some of these results are doubtful; see the notes after them.", "structure": {"origin_choice": 2, "cell": {"a": 9.037}, "sites": [["Sn", "8a", 0.125, 0.125, 0.125], ["Sn", "16d", 0.5, 0.5, 0.5], ["N", "32e", 0.259, 0.259, 0.259]], "relaxed_in": "r²SCAN", "starting_structure": "a calculated one from the Materials Project"}, "values": {"host_band_gap_eV": 1.64, "stable_charges": [0, -1], "further_charges_may_be_stable": true, "transition_levels": [{"charges": "0/-1", "above_valence_band_eV": 0.27, "below_conduction_band_eV": 1.37}], "formation_energy_with_fermi_level_at_valence_band_top_eV": {"+1": 2.62, "0": 2.45, "-1": 2.72}, "formation_energy_with_fermi_level_in_mid_gap_eV": 1.9, "growth_for_these_energies": {"chemical_potentials_from_elements_at_0_K_eV": {"Al": -3.26, "Sn": 0.0}, "in_equilibrium_with": ["the phases into which the crystal would decompose, in its place", "elemental Sn", "solid AlN from the Materials Project"]}, "unpaired_electrons": {"0": 1, "-1": 0}}, "ground_state": {"method": "r²SCAN", "program": "our DFT code", "energy_above_hull_meV_per_atom": 89, "magnetic_order": "none"}, "notes_on_the_results": {"notes": ["Charges from +1 to −1 were calculated, in a supercell of 84 atoms whose images lie 11.1 Å apart. There, at one mean-value k-point, away from Γ, VASP relaxed nine defect structures with PBEsol, and then, with r²SCAN, the best at each charge that the defect held. A relaxation stops, often at its first step in the second functional, once it is predicted to gain under 4 meV more in the first or 8 meV in the second, and that gain is counted. One that runs out of steps may have up to 50 meV left. The size correction (after Kumagai and Oba) uses a static permittivity of 15.4. Of two sites it is on the one that is lowest at a charge of −1, by 0.32 eV in PBEsol. Its other charges were started only there, and on another site its levels may differ.", "Aligned by the mean electrostatic potential, HSE06's valence-band top lies 0.55 eV below r²SCAN's, and its conduction-band bottom 0.13 eV above r²SCAN's, whose gap is 0.96 eV with the supercell's settings. These values leave out spin–orbit coupling, which hardly changes the ground state's gap. Unless it is said below, a deep level stays put while those edges move, so its depth changes by that edge's shift.", "At the level (0/−1) the hole is localised on a single N (one with 1 Al and 3 Sn neighbours), though it is at the point of spreading. Its energy is taken from the orbital that it empties, in the distorted cell with that orbital filled, since r²SCAN would spread it out, and moves with the valence-band top from r²SCAN to HSE06. In our tests holes that spread this far over their neighbours came out 0.2 to 0.3 eV too deep in a cell of the usual size. So this acceptor may really be shallow. It isn't known whether the defect can turn positive, since no starting structure put a second hole into the first one's distortion.", "At a charge of −1, it has 6 N at 2.08 Å, where Sn had 6 N at 2.18 Å. At a charge of 0 the defect has the localised hole. 34% of its orbital is on one N, with 6% on another N nearby. The first N's bond to Al, of 2.07 Å, lengthens by 0.05 Å, and its 3 bonds to Sn, of 2.09 to 2.17 Å, lengthen by between 0.00 and 0.13 Å.", "By these energies the crystal can't form from N₂ at 1000 K and 1 bar (−1.03 eV for N), so, of the growths that its competing phases allow, the one that needs the least of that gas is taken, whether or not it is the best. These energies put the crystal 80 meV per atom above its competing phases of other formulas, so it is taken as level with them, which narrows the chemical potentials' range or fixes them.", "The following capture's numbers are only for information, and aren't settled, since the carrier is loosely trapped, and in GaN such a one's emission came out 0.8 eV too low. At a charge of 0 the defect can capture an electron from the conduction-band bottom, which frees 1.37 eV. The atoms then move, by 2.0 amu^½ Å in mass-weighted distance, and give 0.63 eV to phonons, so the emission peaks at 0.74 eV. Of that relaxation, 0.14 eV is the correction for the cell's size, mostly for the ions' polarisation beyond it. The motion and its forces are only those within the cell. By the forces that set off that motion, the phonons' mean energy is 56 meV, and so the Huang–Rhys factor is 11. That makes the band 0.44 eV wide at half its height in the cold, and 0.50 eV at 300 K. The two states' parabolas cross 0.22 eV up, which is the classical barrier to capture without light. Any error in HSE06's gap passes into these energies.", "No growth is in equilibrium with so unstable a crystal. Its own atoms' chemical potentials are on average 0.08 eV higher than those that are used, and one element's may be many times that, which would shift the formation energies, but not the levels.", "At a charge of +1, where it isn't stable, the last carriers may be the band's own, which only so small a cell holds near the defect. Only the nearest neighbours are listed, so longer bonds may be left out.", "The remaining notes are on the crystal's structure and ground state.", "At its size, the gap in r²SCAN is typically 20 to 40% too narrow, by our tests, and can be under half the real one."]}, "run_times": {"this_property": ["Our DFT code, HSE06 single point with band energies (14 atoms, 5×5×5 k-mesh, bands at 1 k-point): 50 s on 16 vCPUs (AMD EPYC).", "Our DFT code, r²SCAN single point with band energies (14 atoms, 5×5×5 k-mesh, bands at 4 k-points): 6 s on 4 vCPUs (AMD EPYC).", "Our DFT code, r²SCAN DFPT Γ-point phonons, permittivity and Born charges with their ground state (14 atoms, 5×5×5 k-mesh, 7×7×7 k-mesh for the density and further k-points of its own for the field's response): 85 s on 4 vCPUs (AMD EPYC 9R45).", "pydefect, finite-size charge corrections, 12 runs: 2 to 3 s each on 4 vCPUs (Intel Xeon), summing to 26 s.", "Its runs, timed or not, include those on the perfect crystal, and any on an element, but not those behind its hull of competing phases."]}}